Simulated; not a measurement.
{"formula": "Cs2Pd3USe6", "space_group": "Fmmm", "property": "dielectric response", "method": {"name": "PBEsol+U (U = 4 eV on uranium) perturbation theory, at 0 K, in its magnetic order", "program": "dft", "known_error": "In our tests of PBEsol on magnetic insulators, nearly all with a U, the electronic permittivity was typically 17% above the measured one (17 crystals, whose mean errors ran from 5 to 40%), and the static one typically 15% off, mostly too high, and at worst by about 43% (19, many measured at room temperature)."}, "notes": ["The indices and the reflectance, at normal incidence, hold well below the gap and above the vibrations, and the polarisability is by Clausius and Mossotti's relation. A single permittivity is a mean over directions, and the single index and the reflectance follow from the mean electronic permittivity. The principal indices are listed lowest first, and the birefringence is their spread.", "Tensors have x along a and y in the plane of a and b, and a Born tensor is that of the atom at its site's listed position, with a row for each direction of the field. An element's sites are numbered in the structure's order.", "The listed frequencies are harmonic, at Γ and transverse, with each degenerate set given once. Stability away from Γ wasn't calculated.", "The values leave out spin–orbit coupling.", "The remaining notes are on the crystal's structure and ground state.", "A partly filled 5f shell has several states in r²SCAN, and a calculation can end in one that is up to 0.1 eV per atom above the lowest, with another gap and another ranking of the magnetic orders.", "The ground state's moments on uranium are the spins alone, without the orbital moments that spin–orbit coupling brings. The real moments on uranium, and their order, may be quite different, or they may vanish.", "r²SCAN puts the filled 5f levels of uranium too high and the empty ones too low, so the real gap may be much wider than r²SCAN's.", "r²SCAN+rVV10 can choose the wrong magnetic order, or give one to a crystal that really has none."], "caution": "Some of these results are doubtful; see the notes after them.", "structure": {"cell": {"a": 10.11, "b": 15.603, "c": 17.588}, "sites": [["Cs", "8f", 0.25, 0.25, 0.25], ["Cs", "8h", 0, 0.1969, 0], ["Pd", "8g", 0.3285, 0, 0], ["Pd", "16n", 0.1642, 0, 0.1591], ["U", "8i", 0, 0, 0.3326], ["Se", "16m", 0, 0.1077, 0.2002], ["Se", "32p", 0.1904, 0.11, 0.4001]], "relaxed_in": "r²SCAN+rVV10", "starting_structure": "a measured one from the Crystallography Open Database"}, "values": {"static_permittivity": 13.9, "electronic_permittivity": 7.63, "ionic_permittivity": 6.28, "refractive_index": 2.76, "principal_refractive_indices": [2.29, 2.955, 2.986], "birefringence": 0.695, "reflectance_below_the_gap": 0.219, "electronic_polarisability_Å3_per_formula_unit": 56.6, "static_permittivity_tensor": [[14.2, 0, 0], [0, 14.2, 0], [0, 0, 13.3]], "electronic_permittivity_tensor": [[8.91, 0, 0], [0, 5.25, 0], [0, 0, 8.73]], "born_charges_e": [{"site": "Cs1", "mean": 1.55, "tensor": [[1.07, 0, 0], [0, 2.3, 0], [0, 0, 1.27]]}, {"site": "Cs2", "mean": 1.54, "tensor": [[1.51, 0, 0], [0, 1.7, 0], [0, 0, 1.42]]}, {"site": "Pd1", "mean": -0.2, "tensor": [[-0.39, 0, 0], [0, 0.08, 0], [0, 0, -0.29]]}, {"site": "Pd2", "mean": -0.25, "tensor": [[-0.28, 0, -0.22], [0, -0.01, 0], [-0.2, 0, -0.46]]}, {"site": "U", "mean": 4.24, "tensor": [[6.01, 0, 0], [0, 0.74, 0], [0, 0, 5.97]]}, {"site": "Se1", "mean": -1.13, "tensor": [[-0.89, 0, 0], [0, -0.82, -0.07], [0, -0.3, -1.7]]}, {"site": "Se2", "mean": -1.09, "tensor": [[-1.46, 0.26, -0.35], [0.05, -0.79, 0.11], [-0.35, 0.13, -1.01]]}], "infrared_active_frequencies_cm-1": [22, 42, 50, 56, 57, 67, 71, 75, 81, 84, 84, 99, 103, 104, 137, 155, 163, 167, 176, 178, 180, 202, 207, 235, 237, 239, 247, 256], "permittivity_that_each_adds": [2.46, 0.63, 0.66, 0.01, 0.0, 0.0, 0.37, 0.6, 0.22, 0.49, 0.13, 0.03, 0.02, 0.01, 0.0, 0.01, 0.28, 0.25, 0.01, 0.0, 0.01, 0.04, 0.03, 0.0, 0.01, 0.01, 0.0, 0.02], "other_optical_frequencies_cm-1": [24, 39, 40, 40, 40, 42, 47, 50, 51, 60, 65, 71, 75, 75, 83, 94, 96, 97, 99, 131, 132, 139, 154, 163, 164, 166, 168, 169, 171, 185, 191, 192, 193, 210, 225, 228, 235, 241, 243, 246, 248], "highest_polar_longitudinal_frequency_cm-1": 257}, "ground_state": {"method": "r²SCAN+rVV10", "program": "dft", "energy_above_hull_meV_per_atom": 0, "magnetic_order": "ferromagnetic", "kind_of_order_is_decided_in_this_method": false}, "notes_on_the_results": {"notes": ["In r²SCAN+rVV10 the gap is under 0.3 eV, so the crystal was relaxed again in PBEsol+U, with a U of 4 eV on uranium. These results are for that crystal, and the structure that is given is the one from which it began. The new cell is 0.7% smaller, and its gap on the k-mesh is 0.83 eV.", "The least direct gap is only 0.97 eV in PBEsol+U, whose gaps are usually too narrow, so the electronic permittivity and the figures that grow with it may be too large. In our tests r²SCAN's ε∞ was 7% above measurement in GaAs, but 29% in Cu₂O, whose band edge has d states.", "Of the 6.28 that the ions add to the mean permittivity, 2.46 comes from the vibration at 22 cm⁻¹ (kinetic energy 90% Cs), 0.66 from that at 50 cm⁻¹ (85% Cs) and 0.63 from that at 42 cm⁻¹ (91% Cs). The polar vibrations' mean frequency, weighted by what each adds and taken over inverse squares, is 32 cm⁻¹.", "The lowest optical vibration's kinetic energy is 90% Cs, and the highest one's 49% Pd and 49% Se.", "With so narrow a gap the electronic permittivity can be far off.", "The structure's symmetry forbids piezoelectricity.", "The remaining notes are on the crystal's structure and ground state.", "The magnetic order is undecided, since the lowest states are too close to rank with confidence.", "The gap depends on the order: in r²SCAN+rVV10 and on the same k-points, another state, with opposed spins and no net moment, has a gap that is 0.10 eV wider.", "The ground state's band edges weren't searched for again with spin–orbit coupling, so its gap with that may be too wide."]}, "run_times": {"this_property": ["PBEsol+U single point, 4 runs (24 atoms, spin-polarised): from 49 s (2×2×2 k-mesh, light settings) to 2.8 min (16 k-points) on 4 vCPUs (Intel Xeon), summing to 6.7 min.", "PBEsol+U single point (24 atoms, 4×4×4 k-mesh, spin-polarised): 2.2 min on 16 vCPUs (Intel Xeon).", "PBEsol+U search for the lowest filling of the orbitals, 2 runs (24 atoms, 4 k-points, spin-polarised, light settings): 60 s to 3.8 min each on 4 vCPUs (Intel Xeon).", "PBEsol+U relaxation (24 atoms, 32 k-points, spin-polarised, 8 steps): 8.3 min on 16 vCPUs (Intel Xeon).", "PBEsol+U single point with band energies, 3 runs (24 atoms, 4×4×4 k-mesh, spin-polarised): from 87 s (bands at 34 k-points) to 2.1 min (bands at 65 k-points) on 16 vCPUs (Intel Xeon), summing to 5.2 min.", "PBEsol+U DFPT Γ-point phonons, permittivity and Born charges with their ground state (24 atoms, 32 k-points, spin-polarised): 3.0 h on 32 vCPUs (Intel Xeon).", "PBEsol+U DFPT Γ-point phonons with their ground state (24 atoms, 189 k-points, spin-polarised): 6.3 h on 32 vCPUs (Intel Xeon).", "Together these used 302 vCPU-hours."]}}